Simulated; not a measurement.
{"formula": "Ba2ZnGe3", "space_group": "Fmmm", "property": "plasma frequency and Fermi velocity", "method": {"name": "r²SCAN", "program": "The DFT code and BoltzTraP2 26.3.1", "known_error": "In our tests on 28 metals, its plasma frequencies missed the measured ones by 13% in the median and were mostly too high, most of all in the magnets Fe and FeSn, at 1.7 and 2.6 times the measured."}, "notes": ["BoltzTraP2 interpolated the bands from 760 irreducible k-points. The sums over the Fermi surface are at 300 K, without spin–orbit coupling. The plasma frequency is Drude's, unscreened. All electrons are taken to have one mean free path λ, which isn't calculated. Correlations that make electrons heavier are left out."], "structure": {"cell": {"a": 8.655, "b": 10.136, "c": 15}, "sites": [["Ba", "8f", 0.25, 0.25, 0.25], ["Ba", "8h", 0, 0.2388, 0], ["Zn", "8i", 0, 0, 0.3343], ["Ge", "8i", 0, 0, 0.1691], ["Ge", "16n", 0.2443, 0, 0.4158]], "relaxed_in": "r²SCAN", "starting_structure": "a calculated one from the Alexandria database"}, "values": {"plasma_frequency_eV": 3.0, "rms_fermi_velocity_1e5_m_per_s": 4.46, "resistivity_times_mean_free_path_1e-16_ohm_m2": 27.8, "lowest_plasma_frequency_eV": 1.33, "highest_plasma_frequency_eV": 3.75, "resistivity_times_mean_free_path_along_best_axis_1e-16_ohm_m2": 18.7, "resistivity_times_mean_free_path_along_worst_axis_1e-16_ohm_m2": 101}, "ground_state": {"method": "r²SCAN", "program": "dft", "energy_above_hull_meV_per_atom": 19, "magnetic_order": "none"}, "notes_on_the_results": {"notes": ["The plasma frequency is 3.75 eV along a, 3.34 along c and 1.33 along b, with a root mean square of 3.00. On their own k-mesh, these sums have 0.47 states per eV and atom at the Fermi level.", "The resistivity times λ is 18.7 × 10⁻¹⁶ Ω m² along a, 22.5 along c and 101 along b, with a harmonic mean of 27.8."]}, "run_times": {"this_property": ["r²SCAN single point with band energies, 7 runs (12 atoms, 144 k-points): from 8 s (bands at 48 k-points) to 35 s (bands at 760 k-points) on 16 vCPUs, summing to 2.5 min.", "BoltzTraP2, band interpolation and Boltzmann transport, 4 runs (12 atoms, 6 bands): from 3 s (48 irreducible k-points) to 5 s (760 irreducible k-points) on 4 vCPUs, summing to 15 s.", "Together these used 41 vCPU-minutes."]}}